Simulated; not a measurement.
{"formula": "Y2Cu3AuAl4", "space_group": "P-4m2", "property": "optical response and colour of a metal", "method": {"name": "r²SCAN", "program": "dft", "known_error": "In our tests on 21 metals, its reflectance near 633 nm missed the measured one by 4 percentage points in the median, but by 19 to 28 in copper, TiN and AuAl₂, and in an earlier test by 38 in VN."}, "notes": ["The spectrum is that of independent particles, without local fields or spin–orbit coupling. The free electrons' damping isn't calculated, but taken as 0.1 eV. The transitions between bands are smeared by 0.1 eV, and their lifetimes, which would smooth peaks and dips, are left out.", "A reflectance is a flat surface's at normal incidence, and the colour is that of its mirror reflection in daylight. They and ε are means over polarisations. The film is free-standing and has that mean ε, and the sunlight is AM1.5G. The sphere is far smaller than the wavelength, and a value for a range is a mean over photon energy. The dip is the lowest clear local minimum from 390 to 750 nm, and its place is only rough.", "r²SCAN puts the filled d bands of Cu too high, so any transitions from them begin too low, in a true metal by some tenths of an eV.", "The lowest plasmon is taken as the first energy at which ε₁ rises through zero with an ε₂ under 2, or under 5 if that zero is sharp. The strongest peak of energy loss can lie far higher. Over 8 eV ε₁ often grazes zero, so the plasmon can be many eV wide, and another zero could have counted. Its energy hasn't been tested against measurement."], "structure": {"cell": {"a": 4.155, "c": 10.21}, "sites": [["Y", "2g", 0, 0.5, 0.2547], ["Cu", "1a", 0, 0, 0], ["Cu", "2g", 0, 0.5, 0.6295], ["Au", "1b", 0.5, 0.5, 0], ["Al", "1c", 0.5, 0.5, 0.5], ["Al", "1d", 0, 0, 0.5], ["Al", "2g", 0, 0.5, 0.8619]], "relaxed_in": "r²SCAN", "starting_structure": "a calculated one from the Alexandria database"}, "values": {"unscreened_plasma_energy_of_free_electrons_eV": 5.59, "least_unscreened_plasma_energy_over_polarisations_eV": 4.87, "polarisation_of_plasmon_and_onset": "across c", "lowest_plasmon_eV": 13.86, "interband_onset_eV": null, "reflectance_percent": {"450 nm": 43, "550 nm": 43, "633 nm": 65, "650 nm": 68}, "permittivity_at_633_nm": {"ε1": -8.2, "ε2": 8.5}, "dip_in_reflectance": {"wavelength_nm": 520, "reflectance_percent": 38}, "interband_ε2": {"0.5 eV": 48, "0.75 eV": 42, "1 eV": 32, "1.25 eV": 20, "1.5 eV": 17, "2 eV": 7.7, "3 eV": 10, "5 eV": 8.2}, "plasmonic_quality_−ε1/ε2_at_633_nm": 0.97, "colour_CIELAB": {"L*": 75, "a*": 15, "b*": 6, "C*": 16}, "sunlight_absorbed_by_an_opaque_piece_percent": 35, "daylight_through_a_10_nm_film_percent": 46, "width_of_hyperbolic_range_eV": 0.0, "absorption_of_a_small_sphere_in_water_um2_per_um3": {"400 to 700 nm": 25, "700 to 1350 nm": 4.7}, "mean_interband_ε2_from_800_to_2500_nm": 31}, "ground_state": {"method": "r²SCAN", "program": "dft", "energy_above_hull_meV_per_atom": 57, "magnetic_order": "none"}, "notes_on_the_results": {"notes": ["The free electrons' plasma energy is 5.59 eV (5.9 across c and 4.9 along c). The plasmon is given for light polarised across c, where the crystal conducts best. That polarisation's ε₁ first rises through zero at 2.35 eV, but with an ε₂ of 9.1 that is too damped to count as a plasmon. The lowest zero that is sharp, or has little loss, is the plasmon at 13.86 eV.", "Up to 8 eV, the mean ε₂ of the transitions between bands has a local peak of 12 at 3.9 eV. For light polarised across c, the ε₂ of the transitions between bands is already over 1 at 0.3 eV, the lowest energy that is looked at, so no onset is given. A clear window, in which it stays under 1 just above the plasmon, is looked for only where the plasmon lies under 5 eV.", "At 633 nm, depending on the polarisation, it reflects 66% across c and 63% along c, a contrast of 3 points.", "Between 0.5 and 5 eV, a small sphere of it in water absorbs with its most prominent peak at 2.19 eV, where its cross-section for each volume is 33 μm² per μm³ and ε is −2.9 + 6.3i for the polarisation that absorbs most. By 5 eV that cross-section has risen further, to 65. The sphere's plasmon needs ε₁ near −3.5 and a small ε₂.", "From 2.50 eV to 3.07 eV, ε₁ is negative for one polarisation and positive for another, and that is the widest of several such stretches. But to count as hyperbolic it has to be larger in size than ε₂ in both, and no such range is 0.05 eV wide. Within that stretch it comes nearest at 2.68 eV, where ε is −1.9 + 11i across c and 2.7 + 9.4i along c."]}, "run_times": {"this_property": ["r²SCAN single point with independent-particle optics (10 atoms, 384 k-points, 192-point k-mesh for the optics, 121 bands, k·p interpolation between the k-points): 82 s on 4 vCPUs (AMD EPYC)."]}}